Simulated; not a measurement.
{"formula": "Sr2ZnP", "space_group": "Amm2", "property": "relaxed structure and formation energy", "method": {"name": "r²SCAN+rVV10", "program": "dft"}, "notes": ["A learned potential took the relaxation's first steps, and DFT finished it. No distortion of lower symmetry was looked for, except any that an order of spins or orbitals brings, so the crystal may be unstable against one.", "The hull is built from a list of measured and predicted phases of these elements, in the same method. Most of those were relaxed by a learned potential and then loosely by DFT, which in a few left the potential's cell as it was.", "The states at the Fermi level are averaged over about 0.1 eV.", "A label such as Sr1 counts that element's sites, in the structure's order.", "Our list of phases has no other structure of this formula, so none was compared."], "structure": {"cell": {"a": 4.265, "b": 4.478, "c": 11.46}, "sites": [["Sr", "2a", 0, 0, 0], ["Sr", "2b", 0.5, 0, 0.2772], ["Zn", "2a", 0, 0, 0.7046], ["P", "2b", 0.5, 0, 0.5658]], "relaxed_in": "r²SCAN+rVV10", "before_relaxation": {"source": "a calculated one from the Alexandria database", "space_group": "Amm2", "cell": {"a": 4.319, "b": 4.509, "c": 11.567}, "sites": [["Sr", "2a", 0, 0, 0], ["Sr", "2b", 0.5, 0, 0.276], ["Zn", "2a", 0, 0, 0.7054], ["P", "2b", 0.5, 0, 0.5641]]}}, "values": {"formation_energy_eV_per_atom": -0.778, "energy_above_hull_meV_per_atom": 115, "cohesive_energy_eV_per_atom": 3.06, "band_gap_eV": 0.0, "states_at_fermi_level_per_eV_per_atom": 0.32, "unenhanced_sommerfeld_coefficient_mJ_per_K2_per_mol_of_atoms": 0.75, "density_g_per_cm3": 4.12, "volume_Å3_per_atom": 27.36, "magnetic_order": "none", "dimensions_of_bonding": 3, "is_polar": true, "nearest_neighbours_Å": {"Zn–P": 2.66, "Sr–P": 3.18, "Sr–Zn": 3.2}, "neighbours": {"Sr1": "4 P at 3.18 Å, 3 Zn (2 at 3.24 and 1 at 3.39 Å) and 6 Sr (2 at 3.83 and 4 at 4.01 Å)", "Sr2": "4 Zn at 3.20 Å, 3 P (2 at 3.30 and 1 at 3.31 Å) and 6 Sr (2 at 3.83 and 4 at 4.01 Å)", "Zn": "2 P at 2.66 Å (107° apart) and 7 Sr (4 at 3.20, 2 at 3.24 and 1 at 3.39 Å)", "P": "2 Zn at 2.66 Å (107° apart) and 7 Sr (4 at 3.18, 2 at 3.30 and 1 at 3.31 Å)"}, "lowest_mixture_of_other_formulas": [{"formula": "Sr5P3", "space_group": "P6_3/mcm", "share_of_atoms": 0.667, "formation_energy_eV_per_atom": -1.217, "structure_is_by_analogy": true}, {"formula": "SrZn5", "space_group": "Pnma", "share_of_atoms": 0.167, "formation_energy_eV_per_atom": -0.253, "structure_is_from": "the Materials Project"}, {"formula": "SrZn2", "space_group": "Imma", "share_of_atoms": 0.167, "formation_energy_eV_per_atom": -0.238, "structure_is_from": "the Materials Project"}], "energy_above_that_mixture_meV_per_atom": 115}, "notes_on_the_results": {"notes": ["Through its 4 P, Sr1 shares edges with 6 Sr, and corners with 12 Sr (Sr–P–Sr 76 to 153°). Through its 3 P, Sr2 shares edges with 2 Sr, and corners with 14 Sr (Sr–P–Sr 76 to 137°). That count leaves out Zn.", "The formation energy is relative to fcc Sr (ferromagnetic in r²SCAN+rVV10, unlike the real metal; the moments lower that metal by about 8 meV per Sr atom), hcp Zn and black P (measured enthalpies usually start from red P or else from white P, which lies higher).", "No moments survive from a start with parallel spins."], "on_the_method": {"known_error": "On compounds with a large volume per atom in our tests, it missed measured formation enthalpies by 0.06 eV per atom and volumes by 1.7% on average. Its competing phases and elements may have used any of our builds. Put on one zero, their energies agreed within 0.13 meV per atom in nine of ten, but about one magnetic run in fifty ended in another state."}}, "run_times": {"relaxation_and_ground_state": ["The learned potential PET-MAD, first guess at the structure, which DFT may not use (4 atoms): 10 s on 4 vCPUs (AMD EPYC).", "r²SCAN+rVV10 single point, 3 runs (4 atoms): from 5 s (270 k-points, light settings) to 10 s (270 k-points, spin-polarised, light settings) on 4 vCPUs (AMD EPYC), summing to 23 s.", "r²SCAN+rVV10 relaxation, 2 runs (4 atoms, 5 steps): 9 s (420 k-points) and 27 s (1,944 k-points) on 16 vCPUs.", "r²SCAN+rVV10 single point with band energies (4 atoms, 400 k-points, bands at 304 k-points): 6 s on 16 vCPUs (AMD EPYC).", "Together these used 13 vCPU-minutes."]}}